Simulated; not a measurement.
{"formula": "Pd3Au2Zn", "space_group": "Cmmm", "property": "optical response and colour of a metal", "method": {"name": "r²SCAN", "program": "dft", "known_error": "In our tests on 21 metals, its reflectance near 633 nm missed the measured one by 4 percentage points in the median, but by 19 to 28 in copper, TiN and AuAl₂, and in an earlier test by 38 in VN."}, "notes": ["The spectrum is that of independent particles, without local fields or spin–orbit coupling. The free electrons' damping isn't calculated, but taken as 0.1 eV. The transitions between bands are smeared by 0.1 eV, and their lifetimes, which would smooth peaks and dips, are left out.", "A reflectance is a flat surface's at normal incidence, and the colour is that of its mirror reflection in daylight. They and ε are means over polarisations. The film is free-standing and has that mean ε, and the sunlight is AM1.5G. The sphere is far smaller than the wavelength, and a value for a range is a mean over photon energy.", "r²SCAN puts the filled d bands of Au too high, so any transitions from them begin too low, in a true metal by some tenths of an eV.", "The lowest plasmon is taken as the first energy at which ε₁ rises through zero with an ε₂ under 2, or under 5 if that zero is sharp."], "structure": {"cell": {"a": 4.274, "b": 12.841, "c": 6.795}, "sites": [["Pd", "4k", 0, 0, 0.2582], ["Pd", "8n", 0, 0.3267, 0.2743], ["Au", "2b", 0.5, 0, 0], ["Au", "2c", 0.5, 0, 0.5], ["Au", "4i", 0, 0.1672, 0], ["Zn", "4j", 0, 0.1608, 0.5]], "relaxed_in": "r²SCAN", "starting_structure": "a calculated one from the Alexandria database"}, "values": {"unscreened_plasma_energy_of_free_electrons_eV": 5.79, "least_unscreened_plasma_energy_over_polarisations_eV": 5.65, "polarisation_of_plasmon_and_onset": "none, as they are those of the mean ε", "lowest_plasmon_eV": null, "interband_onset_eV": null, "reflectance_percent": {"450 nm": 54, "550 nm": 59, "633 nm": 63, "650 nm": 63}, "permittivity_at_633_nm": {"ε1": -8.4, "ε2": 18}, "interband_ε2": {"0.5 eV": 15, "0.75 eV": 27, "1 eV": 30, "1.25 eV": 28, "1.5 eV": 26, "2 eV": 17, "3 eV": 9.6, "5 eV": 4.9}, "plasmonic_quality_−ε1/ε2_at_633_nm": 0.46, "colour_CIELAB": {"L*": 82, "a*": 0, "b*": 5, "C*": 5}, "sunlight_absorbed_by_an_opaque_piece_percent": 36, "daylight_through_a_10_nm_film_percent": 27, "width_of_hyperbolic_range_eV": 0.0, "absorption_of_a_small_sphere_in_water_um2_per_um3": {"400 to 700 nm": 20, "700 to 1350 nm": 4.9}, "mean_interband_ε2_from_800_to_2500_nm": 26}, "ground_state": {"method": "r²SCAN", "program": "dft", "energy_above_hull_meV_per_atom": 10, "magnetic_order": "none"}, "notes_on_the_results": {"notes": ["The free electrons' plasma energy is 5.79 eV (5.9 along a, 5.8 along b and 5.6 along c). The mean ε₁ first rises through zero at 5.23 eV, but with an ε₂ of 4.7 that is too damped to count as a plasmon. With such a loss a zero counts only if its width is under a fifth of its energy, and this one's width is more than that energy. The mean ε has no plasmon up to 24 eV.", "Up to 8 eV, the mean ε₂ of the transitions between bands has a local peak of 30 at 1.0 eV. It is already over 1 at 0.3 eV, the lowest energy that is looked at, so no onset is given.", "At 633 nm, depending on the polarisation, it reflects 63% along a, 65% along b and 60% along c, a contrast of 5 points.", "The absorption of a small sphere of it in water has no strong, clear peak between 0.5 and 5 eV, but rises to 75 μm² per μm³ by 5 eV. The sphere's plasmon needs ε₁ near −3.5 and a small ε₂.", "From 5.14 eV to 5.28 eV, ε₁ is negative for one polarisation and positive for another. But to count as hyperbolic it has to be larger in size than ε₂ in both, and no such range is 0.05 eV wide. Within that stretch it comes nearest at 5.22 eV, where ε is −0.10 + 4.8i along a, 0.10 + 4.8i along b and −0.03 + 4.6i along c."]}, "run_times": {"this_property": ["r²SCAN single point with independent-particle optics (12 atoms, 320 k-points, 80-point k-mesh for the optics, 193 bands, k·p interpolation between the k-points): 3.2 min on 4 vCPUs (Intel Xeon)."]}}